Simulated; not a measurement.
{"formula": "C8H10FNO4", "space_group": "C2", "property": "band gap", "method": {"name": "HSE06, without phonons or spin–orbit coupling, but for the values that name the coupling", "program": "dft", "known_error": "In our tests on crystals of molecules or rare-gas atoms, HSE06's gap was 2 to 4.6 eV narrower than our G₀W₀'s and 3.8 narrower than one measured band gap, though 0.3 above one edge of absorption."}, "notes": ["Coordinates of k are in the reciprocal axes of the conventional cell."], "structure": {"cell": {"a": 19.746, "b": 5.695, "c": 7.283, "beta": 96.31}, "sites": [["C", "4c", 0.0085, 0, 0.2642], ["C", "4c", 0.0801, 0.9226, 0.2699], ["C", "4c", 0.089, 0.702, 0.1565], ["C", "4c", 0.0985, 0.6899, 0.362], ["C", "4c", 0.1574, 0.6722, 0.083], ["C", "4c", 0.1588, 0.4213, 0.0011], ["C", "4c", 0.1732, 0.6498, 0.4171], ["C", "4c", 0.2096, 0.7186, 0.2509], ["H", "4c", 0.0484, 0.2732, 0.7808], ["H", "4c", 0.0442, 0.6286, 0.0789], ["H", "4c", 0.0609, 0.6078, 0.4381], ["H", "4c", 0.118, 0.0605, 0.2714], ["H", "4c", 0.1237, 0.8362, 0.832], ["H", "4c", 0.1714, 1.0115, 0.9849], ["H", "4c", 0.1826, 0.4673, 0.4583], ["H", "4c", 0.2091, 0.8024, 0.8711], ["H", "4c", 0.221, 0.9062, 0.261], ["H", "4c", 0.2574, 0.6255, 0.2474], ["O", "4c", 0.0008, 0.2292, 0.2394], ["O", "4c", 0.0385, 0.863, 0.7243], ["O", "4c", 0.125, 0.3898, 0.8478], ["O", "4c", 0.1926, 0.2682, 0.0967], ["N", "4c", 0.1655, 0.8407, 0.9307], ["F", "4c", 0.1985, 0.7874, 0.5702]], "relaxed_in": "r²SCAN+rVV10", "starting_structure": "a measured one from the Crystallography Open Database"}, "values": {"band_gap_eV": 6.16, "gap_type": "indirect", "valence_top_at": "zone-boundary point k = (0.5, 0.5, 0)", "conduction_bottom_at": "zone-boundary point k = (1, 0, 0)", "least_direct_gap_eV": 6.28, "least_direct_gap_at": "zone-boundary point k = (0.5, 0.5, 0)", "band_gap_with_spin_orbit_eV": 6.16}, "ground_state": {"method": "r²SCAN+rVV10", "program": "dft", "energy_above_hull_meV_per_atom": 206, "band_gap_eV": 4.91, "magnetic_order": "none"}, "notes_on_the_results": {"notes": ["Spin–orbit coupling doesn't change the gap in r²SCAN on this structure, and so is taken not to change HSE06's."]}, "run_times": {"this_property": ["HSE06 single point with band energies (48 atoms, 15 k-points, bands at 8 k-points): 35 s on 16 vCPUs (AMD EPYC).", "r²SCAN single point (48 atoms, 24 k-points): 15 s on 4 vCPUs (AMD EPYC).", "r²SCAN single point (48 atoms, 135 k-points): 22 s on 16 vCPUs (AMD EPYC).", "r²SCAN single point with band energies, 2 runs (48 atoms, 24 k-points): 19 s (bands at 64 k-points) and 19 s (bands at 45 k-points) on 16 vCPUs (AMD EPYC).", "r²SCAN+SOC single point with band energies (48 atoms, 24 k-points, with a search for the band edges over many further k-points): 70 s on 16 vCPUs (AMD EPYC).", "Together these used 45 vCPU-minutes.", "Of these, the runs added for a study of the band edges with spin–orbit coupling (methods run: r²SCAN, r²SCAN+SOC) used 36 vCPU-minutes.", "A calculation may also rest on runs that weren't added for it."]}}